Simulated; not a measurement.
{"formula": "SrAl2O4", "space_group": "P6_3", "property": "electric field gradients and quadrupole couplings", "method": {"name": "r²SCAN", "program": "dft", "known_error": "In our tests on 74 crystals, 83 quadrupole couplings of various elements lay typically 10% from the measured ones, and within 25% four times in five, though small ones can be far off."}, "notes": ["The gradients are for atoms at rest. Vzz is the tensor's principal value of largest size. A coupling is the size of eQVzz/h, for the isotope's tabulated quadrupole moment Q (Stone, IAEA, INDC(NDS)-0833, 2021). A site's number counts its element's sites in the structure's order.", "The remaining notes are on the crystal's structure and ground state.", "A real form can lie above another if it is made at high pressure or temperature. DFT can also misrank two forms, as r²SCAN puts rutile above anatase, and hcp Co above bcc.", "The gap in r²SCAN is typically 20 to 30% too narrow, by our tests."], "caution": "The crystal's structure or ground state is in some doubt; see the notes after the results.", "structure": {"cell": {"a": 8.903, "c": 8.402}, "sites": [["Sr", "2a", 0, 0, 0], ["Sr", "2b", "1/3", "2/3", 0.0166], ["Sr", "2b", "1/3", "2/3", 0.4787], ["Al", "6c", 0.016, 0.3392, 0.3125], ["Al", "6c", 0.02, 0.3364, 0.7049], ["O", "6c", 0.0937, 0.5515, 0.2401], ["O", "6c", 0.0945, 0.3676, 0.5083], ["O", "6c", 0.1112, 0.2309, 0.2207], ["O", "6c", 0.2083, 0.4183, 0.8214]], "relaxed_in": "r²SCAN", "starting_structure": "a calculated one from the Materials Project"}, "values": {"sites": {"Sr1": {"Vzz_1e21_V_per_m2": -6.07, "asymmetry": 0.0, "isotope": "87Sr", "quadrupole_coupling_size_MHz": 44.7, "highest_NQR_line_MHz": 7.46}, "Sr2": {"Vzz_1e21_V_per_m2": -8.53, "asymmetry": 0.0, "isotope": "87Sr", "quadrupole_coupling_size_MHz": 62.9, "highest_NQR_line_MHz": 10.5}, "Sr3": {"Vzz_1e21_V_per_m2": 9.98, "asymmetry": 0.0, "isotope": "87Sr", "quadrupole_coupling_size_MHz": 73.6, "highest_NQR_line_MHz": 12.3}, "Al1": {"Vzz_1e21_V_per_m2": 0.85, "asymmetry": 0.04, "Vzz_axis": "towards a neighbouring O", "isotope": "27Al", "quadrupole_coupling_size_MHz": 3.0, "highest_NQR_line_MHz": 0.899}, "Al2": {"Vzz_1e21_V_per_m2": -0.61, "asymmetry": 0.64, "Vzz_axis": "at 29° to its shortest bond (to O)", "isotope": "27Al", "quadrupole_coupling_size_MHz": 2.16, "highest_NQR_line_MHz": 0.607}, "O1": {"Vzz_1e21_V_per_m2": 2.71, "asymmetry": 0.42, "isotope": "17O", "quadrupole_coupling_size_MHz": 1.68, "highest_NQR_line_MHz": 0.487}, "O2": {"Vzz_1e21_V_per_m2": 2.54, "asymmetry": 0.31, "isotope": "17O", "quadrupole_coupling_size_MHz": 1.57, "highest_NQR_line_MHz": 0.463}, "O3": {"Vzz_1e21_V_per_m2": 2.61, "asymmetry": 0.38, "isotope": "17O", "quadrupole_coupling_size_MHz": 1.62, "highest_NQR_line_MHz": 0.472}, "O4": {"Vzz_1e21_V_per_m2": 2.58, "asymmetry": 0.39, "isotope": "17O", "quadrupole_coupling_size_MHz": 1.6, "highest_NQR_line_MHz": 0.466}}}, "ground_state": {"method": "r²SCAN", "program": "dft", "energy_above_hull_meV_per_atom": 7, "magnetic_order": "none"}, "notes_on_the_results": {"notes": ["By Löwdin's projections, Al1's p orbital along the axis of Vzz holds 0.40 electrons, and the two across it 0.41 each on average; Al2's p orbital along the axis of Vzz holds 0.41 electrons, and the two across it 0.41 each on average. These counts move charge from anions to cations, so they compare only between sites with like neighbours, and to about 0.03 electron. So small an imbalance says little about the gradient.", "The remaining notes are on the crystal's structure and ground state.", "The crystal lies 7 meV per atom above another structure of this formula, a measured one (COD 2002284) in space group P2_1."]}, "run_times": {"this_property": ["r²SCAN single point with electric field gradients (42 atoms, 5×5×5 k-mesh): 9 s on 16 vCPUs (AMD EPYC).", "r²SCAN single point (42 atoms, 5×5×5 k-mesh): 25 s on 16 vCPUs (Intel Xeon).", "Together these used 9.1 vCPU-minutes."]}}